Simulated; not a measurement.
{"formula": "Mg3Pd12Sn", "space_group": "P4/mmm", "property": "relaxed structure and formation energy", "method": {"name": "r²SCAN", "program": "dft", "known_error": "On alloys and other crystals with few anions or none in our tests, it missed measured formation enthalpies by 0.05 eV per atom and volumes by 1.5% on average. Its competing phases and elements may have used any of our builds. Put on one zero, their energies agreed within 0.13 meV per atom in nine of ten, but about one magnetic run in fifty ended in another state."}, "notes": ["A learned potential took the relaxation's first steps, and DFT finished it. No distortion of lower symmetry was looked for, except any that an order of spins or orbitals brings, so the crystal may be unstable against one.", "The values with spin–orbit coupling rest on a further run, with no atom moved. All the others leave it out.", "The hull is built from a list of measured and predicted phases of these elements, in the same method. Most of those were relaxed by a learned potential and then loosely by DFT, which in a few left the potential's cell as it was.", "In our tests the cohesive energies of 22 transition metals missed by 0.4 eV per atom on average, and a compound carries its elements' errors in proportion.", "The states at the Fermi level are averaged over about 0.1 eV.", "A label such as Mg1 counts that element's sites, in the structure's order.", "The formation energy is relative to hcp Mg, fcc Pd (ferromagnetic in r²SCAN, unlike the real metal; the moments lower that metal by about 10 meV per Pd atom) and grey Sn.", "Our list of phases has no other structure of this formula, so none was compared.", "r²SCAN puts grey tin, the reference for Sn, about 0.1 eV per atom too far below white tin, the metal (against the real difference in Mehl et al., arXiv:2010.07168). So a metal's formation energy can be about 0.1 eV too high for each Sn atom, as our fit to measured intermetallics also finds, with a wide scatter. That changes its energy above the hull only where elemental Sn is a competing phase."], "structure": {"cell": {"a": 3.965, "c": 15.679}, "sites": [["Mg", "1a", 0, 0, 0], ["Mg", "2g", 0, 0, 0.2479], ["Pd", "1c", 0.5, 0.5, 0], ["Pd", "1d", 0.5, 0.5, 0.5], ["Pd", "2h", 0.5, 0.5, 0.2469], ["Pd", "4i", 0, 0.5, 0.1235], ["Pd", "4i", 0, 0.5, 0.3724], ["Sn", "1b", 0, 0, 0.5]], "relaxed_in": "r²SCAN", "before_relaxation": {"source": "a calculated one from the Alexandria database", "space_group": "P4/mmm", "cell": {"a": 4.002, "c": 15.819}, "sites": [["Mg", "1a", 0, 0, 0], ["Mg", "2g", 0, 0, 0.248], ["Pd", "1c", 0.5, 0.5, 0], ["Pd", "1d", 0.5, 0.5, 0.5], ["Pd", "2h", 0.5, 0.5, 0.247], ["Pd", "4i", 0, 0.5, 0.1236], ["Pd", "4i", 0, 0.5, 0.3722], ["Sn", "1b", 0, 0, 0.5]]}}, "values": {"formation_energy_eV_per_atom": -0.466, "energy_above_hull_meV_per_atom": 12, "cohesive_energy_eV_per_atom": 4.07, "band_gap_eV": 0.0, "states_at_fermi_level_per_eV_per_atom": 0.78, "unenhanced_sommerfeld_coefficient_mJ_per_K2_per_mol_of_atoms": 1.85, "density_g_per_cm3": 9.89, "volume_Å3_per_atom": 15.41, "magnetic_order": "none", "formation_energy_with_spin_orbit_eV_per_atom": -0.462, "band_gap_with_spin_orbit_eV": 0.0, "states_at_fermi_level_with_spin_orbit_per_eV_per_atom": 0.78, "dimensions_of_bonding": 3, "is_polar": false, "nearest_neighbours_Å": {"Mg–Pd": 2.77, "Pd–Pd": 2.77, "Pd–Sn": 2.8}, "neighbours": {"Mg1 and Mg2": "12 Pd at 2.77 to 2.80 Å [cuboctahedron]", "Pd1, Pd3 and Pd4": "8 Pd at 2.77 to 2.80 Å and 4 Mg at 2.77 to 2.80 Å [cuboctahedron]", "Pd2": "4 Sn at 2.80 Å and 8 Pd at 2.82 Å [cuboctahedron]", "Pd5": "2 Mg at 2.78 Å, 8 Pd (2 at 2.79, 4 at 2.80 and 2 at 2.82 Å) and 2 Sn at 2.82 Å [cuboctahedron]", "Sn": "12 Pd (4 at 2.80 and 8 at 2.82 Å) [cuboctahedron]"}, "shortest_distances_of_other_pairs_Å": {"Mg–Mg": 3.89, "Mg–Sn": 3.95, "Sn–Sn": 3.97}, "lowest_mixture_of_other_formulas": [{"formula": "MgPd3", "space_group": "I4/mmm", "share_of_atoms": 0.75, "formation_energy_eV_per_atom": -0.471, "structure_is_from": "the Materials Project"}, {"formula": "Pd3Sn", "space_group": "Pm-3m", "share_of_atoms": 0.25, "formation_energy_eV_per_atom": -0.5, "structure_is_from": "the Materials Project"}], "energy_above_that_mixture_meV_per_atom": 12}, "notes_on_the_results": {"notes": ["The relaxed crystal is itself among the listed phases, one from Alexandria.", "No lower state came from starting with parallel or opposed spins."]}, "run_times": {"relaxation_and_ground_state": ["The learned potential PET-MAD, first guess at the structure, which DFT may not use (16 atoms): 11 s on 4 vCPUs (Intel Xeon).", "r²SCAN single point, 3 runs (16 atoms): from 24 s (196 k-points, light settings) to 29 s (243 k-points, light settings) on 4 vCPUs (Intel Xeon), summing to 82 s.", "r²SCAN single point, 10 runs: from 8 s (16 atoms, 243 k-points, spin-polarised, light settings) to 59 s (32 atoms, 98 k-points, spin-polarised, light settings) on 16 vCPUs, summing to 3.6 min.", "r²SCAN relaxation (16 atoms, 196 k-points, 4 steps): 11 s on 16 vCPUs (AMD EPYC).", "r²SCAN single point with band energies (16 atoms, 196 k-points, bands at 111 k-points): 36 s on 16 vCPUs (Intel Xeon).", "r²SCAN single point with density of states (16 atoms, 98 k-points, 784-point k-mesh for the density of states): 14 s on 16 vCPUs (Intel Xeon).", "r²SCAN+SOC single point with density of states (16 atoms, 98 k-points, 784-point k-mesh for the density of states): 27 s on 16 vCPUs (AMD EPYC).", "Together these used 87 vCPU-minutes."]}}